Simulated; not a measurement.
{"formula": "ScMnPt2", "space_group": "I4/mmm", "property": "magnetic ground state among collinear orders", "method": {"name": "r²SCAN", "program": "dft", "known_error": "On metals of V to Ni other than oxides and halides in our tests, it told rightly whether a magnet has a net moment or is an antiferromagnet in 82 of 96, made strong magnets' net moments 14% too large on average, and gave moments to 13 of 22 that have no magnetic order. Its competing phases and elements may have used any of our builds. Put on one zero, their energies agreed within 0.13 meV per atom in nine of ten, but about one magnetic run in fifty ended in another state."}, "notes": ["The moments are spins alone, and a site's is that within a sphere whose radius is about 0.4 of its atom's shortest bond.", "The values with spin–orbit coupling rest on a further run, with no atom moved and the spins started along c. All the others leave it out.", "Moments that are too large can reverse the polarisation's sign, as they do in iron.", "In our tests r²SCAN made most magnetic metals' net moments too large, a few by over half. A weak moment can be several times too large, and even a large one may not be real."], "caution": "Some of these results are doubtful; see the notes after them.", "values": {"magnetic_order": "ferromagnetic", "kind_of_order_is_decided_in_this_method": true, "net_moment_μB_per_formula_unit": 4.49, "magnetisation_T": 0.81, "site_moments_μB": {"Mn": 4.16, "Pt": 0.16}, "spin_polarisation_at_fermi_level_percent": -19, "with_spin_orbit": {"sizes_of_spin_moments_μB": {"Mn": 4.15, "Pt": 0.16}, "net_spin_moment_μB_per_formula_unit": 4.49}, "without_it_on_the_same_k_points": {"sizes_of_spin_moments_μB": {"Mn": 4.16, "Pt": 0.16}, "net_spin_moment_μB_per_formula_unit": 4.49}, "list_of_orders": [{"order": "parallel spins", "energy_meV_per_magnetic_atom": 0}, {"order": "spins opposed in half of the Mn–Mn pairs at 4.18 Å, half at 4.73 Å and all at 7.37 Å", "energy_meV_per_magnetic_atom": 17.1}, {"order": "spins opposed in all of the Mn–Mn pairs at 4.18 Å, half at 4.73 Å and all at 7.37 Å", "energy_meV_per_magnetic_atom": 18.4}, {"order": "spins opposed in 1/4 of the Mn–Mn pairs at 4.18 Å, 1/4 at 4.73 Å and half at 7.37 Å", "energy_meV_per_magnetic_atom": 19.6}]}, "structure": {"cell": {"a": 4.183, "c": 7.37}, "sites": [["Sc", "2a", 0, 0, 0], ["Mn", "2b", 0, 0, 0.5], ["Pt", "4d", 0, 0.5, 0.25]], "relaxed_in": "r²SCAN", "starting_structure": "a calculated one from the Alexandria database"}, "ground_state": {"method": "r²SCAN", "program": "dft", "energy_above_hull_meV_per_atom": 35}, "notes_on_the_results": {"notes": ["By their coarse meshes of k-points, the list's energies can be several meV off.", "The polarisation is averaged over about 0.1 eV, and is negative since it favours the minority spin.", "The crystal lies 35 meV per atom above another structure of this formula, one from OQMD in space group P4/mmm.", "This is the lowest state found from six collinear starts. The list's distances and energies, per Mn, are from rougher runs with fewer k-points, on the structure relaxed from parallel spins. With the two compared states relaxed and with the full k-points, the best other state lies 18.3 meV per Mn higher. The list leaves out further states, from +33 up."]}}